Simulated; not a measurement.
{"formula": "BaYCuTe3", "space_group": "Cmcm", "property": "shifts of the vibrations at Γ with pressure", "method": {"name": "harmonic modes at Γ, from force constants by displacements in r²SCAN+rVV10, in cells with 2% less and more volume, with the shape and atoms relaxed", "program": "The DFT code, with our own scripts for the modes and their slopes", "known_error": "In our tests on 14 insulators without moments, half of 62 measured slopes, all under 10 cm⁻¹ per GPa, were met within 0.4, and nine in ten within 1.1."}, "notes": ["A Grüneisen parameter is −d ln ν/d ln V, and a slope is that times the frequency over the bulk modulus, both at zero pressure and 0 K.", "Under 50 cm⁻¹ neither a Grüneisen parameter nor a slope counts as a value, since a small error in the forces can change them much.", "In our tests, two codes' Grüneisen parameters differed by up to 0.15 for lines above 170 cm⁻¹, and mostly by up to 0.4 for those from 90 to 150, and none under 90 was compared. For a line near 90 cm⁻¹ that pressure softens fast, they were −5.9 and −4.4.", "Polar modes are taken at their transverse frequencies.", "The values leave out spin–orbit coupling.", "The remaining notes are on the crystal's structure and ground state.", "r²SCAN+rVV10 puts Cu's and Ag's filled d levels too high, so such a compound's gap is typically 0.6 to 1.1 eV too narrow, and can close.", "With spin–orbit coupling a gap in r²SCAN+rVV10 is usually too narrow, so it needn't be nearer the real one than the gap without."], "values": {"highest_mode_slope_cm-1_per_GPa": 5.4, "highest_mode_gruneisen_parameter": 1.26, "least_gruneisen_parameter_of_modes_from_50_cm-1": 0.5, "modes": [{"frequency_cm-1": 37, "symmetry": "B1u", "allowed_in": "infrared", "gruneisen_parameter": null, "slope_cm-1_per_GPa": null, "kinetic_energy_and_motion": "Te 51%, Ba 28%, Y 20%"}, {"frequency_cm-1": 45, "symmetry": "B1g", "allowed_in": "Raman", "gruneisen_parameter": null, "slope_cm-1_per_GPa": null, "kinetic_energy_and_motion": "Te 43%, Cu 36%, Ba 21%"}, {"frequency_cm-1": 50, "symmetry": "Au", "allowed_in": "neither Raman nor infrared", "gruneisen_parameter": null, "slope_cm-1_per_GPa": null, "kinetic_energy_and_motion": "Te 64%, Y 36%"}, {"frequency_cm-1": 52, "symmetry": "B3u", "allowed_in": "infrared", "gruneisen_parameter": 1.5, "slope_cm-1_per_GPa": 1.9, "kinetic_energy_and_motion": "Cu 42%, Te 42%, Y 16%"}, {"frequency_cm-1": 55, "symmetry": "Ag", "allowed_in": "Raman", "gruneisen_parameter": 1.8, "slope_cm-1_per_GPa": 2.4, "kinetic_energy_and_motion": "Te 47%, Ba 31%, Cu 22%"}, {"frequency_cm-1": 56, "symmetry": "B3g", "allowed_in": "Raman", "gruneisen_parameter": 2.5, "slope_cm-1_per_GPa": 3.3, "kinetic_energy_and_motion": "Te 48%, Ba 37%"}, {"frequency_cm-1": 61, "symmetry": "B1u", "allowed_in": "infrared", "gruneisen_parameter": 0.5, "slope_cm-1_per_GPa": 0.7, "kinetic_energy_and_motion": "Te 53%, Y 24%, Cu 23%"}, {"frequency_cm-1": 69, "symmetry": "B3g", "allowed_in": "Raman", "gruneisen_parameter": 1.4, "slope_cm-1_per_GPa": 2.2, "kinetic_energy_and_motion": "Ba 44%, Cu 29%, Te 26%"}, {"frequency_cm-1": 74, "symmetry": "B1g", "allowed_in": "Raman", "gruneisen_parameter": 2.0, "slope_cm-1_per_GPa": 3.5, "kinetic_energy_and_motion": "Ba 53%, Cu 24%, Te 23%"}, {"frequency_cm-1": 75, "symmetry": "B2u", "allowed_in": "infrared", "gruneisen_parameter": 1.6, "slope_cm-1_per_GPa": 2.8, "kinetic_energy_and_motion": "Te 52%, Cu 23%, Ba 17%"}, {"frequency_cm-1": 77, "symmetry": "Ag", "allowed_in": "Raman", "gruneisen_parameter": 1.6, "slope_cm-1_per_GPa": 2.9, "kinetic_energy_and_motion": "Ba 54%, Te 33%"}, {"frequency_cm-1": 87, "symmetry": "B3u", "allowed_in": "infrared", "gruneisen_parameter": 2.3, "slope_cm-1_per_GPa": 4.8, "kinetic_energy_and_motion": "Ba 74%"}, {"frequency_cm-1": 88, "symmetry": "B1u", "allowed_in": "infrared", "gruneisen_parameter": 2.3, "slope_cm-1_per_GPa": 4.8, "kinetic_energy_and_motion": "Ba 51%, Te 34%"}, {"frequency_cm-1": 90, "symmetry": "B2u", "allowed_in": "infrared", "gruneisen_parameter": 1.3, "slope_cm-1_per_GPa": 2.7, "kinetic_energy_and_motion": "Ba 47%, Te 44%"}, {"frequency_cm-1": 100, "symmetry": "B2g", "allowed_in": "Raman", "gruneisen_parameter": 1.4, "slope_cm-1_per_GPa": 3.3, "kinetic_energy_and_motion": "Te 100%"}, {"frequency_cm-1": 108, "symmetry": "B1g", "allowed_in": "Raman", "gruneisen_parameter": 1.7, "slope_cm-1_per_GPa": 4.4, "kinetic_energy_and_motion": "Te 77%, Ba 22%"}, {"frequency_cm-1": 117, "symmetry": "B3g", "allowed_in": "Raman", "gruneisen_parameter": 1.6, "slope_cm-1_per_GPa": 4.4, "kinetic_energy_and_motion": "Te 84%"}, {"frequency_cm-1": 118, "symmetry": "B2u", "allowed_in": "infrared", "gruneisen_parameter": 1.4, "slope_cm-1_per_GPa": 4.1, "kinetic_energy_and_motion": "Te 58%, Cu 19%"}, {"frequency_cm-1": 124, "symmetry": "Ag", "allowed_in": "Raman", "gruneisen_parameter": 1.1, "slope_cm-1_per_GPa": 3.3, "kinetic_energy_and_motion": "Te 89%"}, {"frequency_cm-1": 125, "symmetry": "B1g", "allowed_in": "Raman", "gruneisen_parameter": 2.2, "slope_cm-1_per_GPa": 6.5, "kinetic_energy_and_motion": "Te 57%, Cu 39%; stretches Cu–Te"}, {"frequency_cm-1": 126, "symmetry": "B3u", "allowed_in": "infrared", "gruneisen_parameter": 2.1, "slope_cm-1_per_GPa": 6.2, "kinetic_energy_and_motion": "Te 60%, Cu 32%; stretches Cu–Te"}, {"frequency_cm-1": 128, "symmetry": "Ag", "allowed_in": "Raman", "gruneisen_parameter": 1.4, "slope_cm-1_per_GPa": 4.2, "kinetic_energy_and_motion": "Te 87%"}, {"frequency_cm-1": 129, "symmetry": "B2u", "allowed_in": "infrared", "gruneisen_parameter": 1.3, "slope_cm-1_per_GPa": 4.0, "kinetic_energy_and_motion": "Te 49%, Cu 35%; stretches Cu–Te"}, {"frequency_cm-1": 129, "symmetry": "Au", "allowed_in": "neither Raman nor infrared", "gruneisen_parameter": 1.4, "slope_cm-1_per_GPa": 4.3, "kinetic_energy_and_motion": "Y 64%, Te 36%"}, {"frequency_cm-1": 132, "symmetry": "B3u", "allowed_in": "infrared", "gruneisen_parameter": 1.5, "slope_cm-1_per_GPa": 4.6, "kinetic_energy_and_motion": "Y 52%, Te 36%"}, {"frequency_cm-1": 134, "symmetry": "B1u", "allowed_in": "infrared", "gruneisen_parameter": 1.1, "slope_cm-1_per_GPa": 3.5, "kinetic_energy_and_motion": "Cu 55%, Te 34%; stretches Cu–Te"}, {"frequency_cm-1": 137, "symmetry": "Ag", "allowed_in": "Raman", "gruneisen_parameter": 1.2, "slope_cm-1_per_GPa": 3.9, "kinetic_energy_and_motion": "Cu 56%, Te 44%; stretches Cu–Te"}, {"frequency_cm-1": 142, "symmetry": "B3g", "allowed_in": "Raman", "gruneisen_parameter": 1.1, "slope_cm-1_per_GPa": 3.6, "kinetic_energy_and_motion": "Cu 50%, Te 49%; stretches Cu–Te"}, {"frequency_cm-1": 143, "symmetry": "B3g", "allowed_in": "Raman", "gruneisen_parameter": 1.2, "slope_cm-1_per_GPa": 4.2, "kinetic_energy_and_motion": "Te 92%"}, {"frequency_cm-1": 164, "symmetry": "B1u", "allowed_in": "infrared", "gruneisen_parameter": 1.0, "slope_cm-1_per_GPa": 4.1, "kinetic_energy_and_motion": "Y 65%, Te 29%"}, {"frequency_cm-1": 173, "symmetry": "B2u", "allowed_in": "infrared", "gruneisen_parameter": 0.91, "slope_cm-1_per_GPa": 3.8, "kinetic_energy_and_motion": "Y 70%, Te 22%"}, {"frequency_cm-1": 173, "symmetry": "B1u", "allowed_in": "infrared", "gruneisen_parameter": 2.11, "slope_cm-1_per_GPa": 8.8, "kinetic_energy_and_motion": "Y 58%, Te 42%"}, {"frequency_cm-1": 177, "symmetry": "B2u", "allowed_in": "infrared", "gruneisen_parameter": 1.26, "slope_cm-1_per_GPa": 5.4, "kinetic_energy_and_motion": "Y 77%, Te 17%"}], "bulk_modulus_GPa": 42, "percent_change_of_axes_for_1_percent_of_volume": {"a": 0.27, "b": 0.43, "c": 0.3}}, "structure": {"cell": {"a": 4.41, "b": 14.79, "c": 11.355}, "sites": [["Ba", "4c", 0, 0.2507, 0.25], ["Y", "4a", 0, 0, 0], ["Cu", "4c", 0, 0.5334, 0.25], ["Te", "4c", 0, 0.9306, 0.25], ["Te", "8f", 0, 0.3625, 0.5613]], "relaxed_in": "r²SCAN+rVV10", "starting_structure": "a measured one from the Crystallography Open Database"}, "ground_state": {"method": "r²SCAN+rVV10", "program": "dft", "energy_above_hull_meV_per_atom": 0, "magnetic_order": "none"}, "notes_on_the_results": {"notes": ["A separate calculation of its harmonic spectrum, by frozen waves, found no imaginary mode at its own wavevectors."]}, "run_times": {"this_property": ["r²SCAN+rVV10 relaxation in a fixed cell, 6 runs (12 atoms, 120 k-points): from 11 s (1 step) to 24 s (4 steps) on 16 vCPUs (AMD EPYC), summing to 1.7 min.", "r²SCAN+rVV10 finite-difference Γ-point phonons with their ground state, 4 runs (12 atoms): from 94 s (80 k-points) to 5.5 min (288 k-points) on 16 vCPUs (AMD EPYC), summing to 17 min.", "Together these used 5.0 vCPU-hours."]}}